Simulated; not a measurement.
{"formula": "CaTiO3", "space_group": "Pnma", "property": "point defect", "of": {"defect": "F on O's site", "site": ["O", "4c", 0.481, 0.25, 0.5768]}, "method": {"name": "r²SCAN supercell at one k-point, searched from several starting structures in PBEsol, corrected for its size, and set against HSE06's band edges", "program": "VASP 6.6.1, with our DFT code for the band edges and the permittivity, and pydefect 0.10.1 for the correction", "known_error": "Twenty donors' levels were 0.15 eV from measured ones on average, but the seven deeper than 0.1 eV were 0.4 off and the worst 1.4; formation energies were 0.5 eV off for Schottky and Frenkel pairs, nearly all in halides, and a like calculation of neutral oxygen vacancies was 0.8 eV off."}, "notes": ["Only the nearest neighbours are listed, so longer bonds may be left out. In such a compound of Ti, HSE06's gap may be too wide as well as too narrow, and the levels' depths err with it. The edges' error also passes into the formation energies of charged states, and of those with a shallow or localised carrier.", "The remaining notes are on the crystal's structure and ground state.", "The gap in r²SCAN is typically 20 to 30% too narrow, by our tests."], "caution": "Some of these results are doubtful; see the notes after them.", "structure": {"cell": {"a": 5.451, "b": 7.624, "c": 5.362}, "sites": [["Ca", "4c", 0.042, 0.25, 0.4913], ["Ti", "4a", 0, 0, 0], ["O", "4c", 0.481, 0.25, 0.5768], ["O", "8d", 0.21, 0.5403, 0.7094]], "relaxed_in": "r²SCAN", "starting_structure": "a measured one from the Crystallography Open Database"}, "values": {"host_band_gap_eV": 3.92, "stable_charges": [1, 0], "further_charges_may_be_stable": true, "transition_levels": [{"charges": "+1/0", "above_valence_band_eV": 3.92, "below_conduction_band_eV": 0.0, "kind": "shallow donor"}], "formation_energy_with_fermi_level_at_valence_band_top_eV": {"+1": -3.55, "0": 0.38}, "formation_energy_with_fermi_level_in_mid_gap_eV": -1.58, "growth_for_these_energies": {"favours_the_defect": "most", "chemical_potentials_from_elements_at_0_K_eV": {"F": -5.16, "O": -4.6}, "in_equilibrium_with": ["solid CaF₂ from the Materials Project", "solid TiO from the Materials Project"]}}, "ground_state": {"method": "r²SCAN", "program": "our DFT code", "energy_above_hull_meV_per_atom": 0, "magnetic_order": "none"}, "notes_on_the_results": {"notes": ["By its imaginary polar vibration the perfect crystal would distort at 0 K, and these numbers are for the undistorted form.", "Charges from +1 to −1 were calculated, in a supercell of 80 atoms whose images lie 10.7 Å apart. There, at one mean-value k-point, away from Γ, VASP relaxed nine defect structures with PBEsol, and then, with r²SCAN, the best at each charge that the defect held. A relaxation stops, often at its first step in the second functional, once it is predicted to gain under 4 meV more in the first or 8 meV in the second, and that gain is counted. One that runs out of steps may have up to 50 meV left. The size correction (after Kumagai and Oba) uses a static permittivity taken as over 200. In our DFT code's perturbation theory with r²SCAN a polar vibration is imaginary, at 34i cm⁻¹, so the crystal has no static permittivity of its own, and that vibration is taken as real and very soft. Of two sites it is on the one that is lowest at a charge of +1, by 0.02 eV in PBEsol. Its other charges were started only there, and on another site its levels may differ.", "Aligned by the mean electrostatic potential, HSE06's valence-band top lies 0.67 eV below r²SCAN's, and its conduction-band bottom 0.44 eV above r²SCAN's, whose gap is 2.81 eV with the supercell's settings. Unless it is said below, a deep level stays put while those edges move, so its depth changes by that edge's shift.", "The level (+1/0) is shallow: no deeper state of its electron was found by a search that began in PBEsol, and a hydrogen-like model with a calculated band mass of 0.87 free-electron masses binds it by under 0.01 eV.", "At a charge of +1, it has 2 Ti at 2.13 Å and 2 Ca at 2.33 to 2.46 Å, where O had 2 Ti at 1.95 Å and 2 Ca at 2.34 to 2.44 Å.", "At a charge of −1 the extra electrons spread widely from each of the search's usual starting structures that settled in PBEsol, whose conduction band lies too low. So four distorted starting structures were relaxed again at a k-point where that band lies 0.23 eV higher. None gave a settled structure with those electrons localised in the gap. A DX centre isn't ruled out.", "F₂ and O₂ are taken as no richer than at 1000 K and 1 bar, and all else is at 0 K. With the Fermi level less than 3.55 eV above the valence-band top its energy is below zero, so it would form until it had pushed the Fermi level back."]}, "run_times": {"this_property": ["Our DFT code, r²SCAN single point (20 atoms, 36 k-points): 8 s on 4 vCPUs (AMD EPYC).", "Our DFT code, HSE06 single point with band energies (20 atoms, 54 k-points, bands at 3 k-points): 67 s on 16 vCPUs (AMD EPYC).", "Our DFT code, r²SCAN single point with band energies (20 atoms, 96 k-points, bands at 4 k-points): 17 s on 4 vCPUs (AMD EPYC).", "Our DFT code, r²SCAN DFPT Γ-point phonons, permittivity and Born charges with their ground state (20 atoms, 72 k-points, further k-points of its own for the field's response): 75 s on 16 vCPUs (AMD EPYC).", "Our DFT code, r²SCAN DFPT Γ-point phonons with their ground state (20 atoms, 280 k-points): 2.1 min on 16 vCPUs (AMD EPYC).", "pydefect, finite-size charge corrections, 9 runs: 2 to 3 s each on 4 vCPUs, summing to 23 s.", "Its runs, timed or not, include those on the perfect crystal, and any on an element, but not those behind its hull of competing phases."]}}